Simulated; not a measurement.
{"formula": "YGe2", "space_group": "Cmcm", "property": "surface energy and work function", "of": {"face": "(1 1 0)", "termination": "Y, with Ge at 0.57 Å beneath it as cut"}, "method": {"name": "r²SCAN on a slab", "program": "dft", "known_error": "In our r²SCAN tests, work functions were 0.2 eV too low on average and up to 0.7 (37 faces of 16 crystals), and five elements' mean surface energies within 21% of measurement; compounds' are untested."}, "notes": ["The surface stress is rough: in our test on one face of a metal, it went from 0.8 to 1.9 N/m with the mesh and the thickness.", "The cut breaks 24.1 Y–Ge (2.95 to 3.25 Å) and 6.0 Ge–Ge (2.79 Å) bonds per nm², for the two new faces together.", "The slab is bare and stoichiometric. A learned potential (PET-OMat) chose its cut and starting positions, from which r²SCAN relaxed it. A reconstruction may have been missed, and no other thickness was tried."], "structure": {"cell": {"a": 3.992, "b": 16.644, "c": 3.881}, "sites": [["Y", "4c", 0, 0.1068, 0.25], ["Ge", "4c", 0, 0.4526, 0.25], ["Ge", "4c", 0, 0.7455, 0.25]], "relaxed_in": "r²SCAN", "starting_structure": "a guess, made by putting other elements into another crystal's structure, and relaxing or resizing it with learned potentials", "slab": {"atoms": 24, "thickness_A": 15.5, "surface_cell": {"a": 3.88, "b": 8.56, "gamma": 90.0}}}, "values": {"surface_energy_J_per_m2": 1.27, "work_function_eV": 2.85, "tensile_surface_stress_averaged_over_directions_N_per_m": 0.2, "outer_atoms_move_out_from_slab_middle_A": {"Y": -0.23}}, "ground_state": {"method": "r²SCAN", "program": "dft", "energy_above_hull_meV_per_atom": 33, "magnetic_order": "none"}, "notes_on_the_results": {"notes": ["Another cut of this face gives 1.1 J/m²."]}, "run_times": {"this_property": ["The learned potential PET-OMat, first guess at the structure, which DFT may not use (6 atoms): 8 s on 4 vCPUs (Intel Xeon).", "The learned potential PET-OMat, screening and relaxations of candidate slabs, 3 runs (at most 112 atoms): from 27 s (1 face) to 3.7 min (14 faces) on 16 vCPUs, summing to 4.8 min.", "r²SCAN relaxation in a fixed cell, 4 runs (cell with vacuum): from 12 s (12 atoms, 100 k-points, 4 steps) to 48 s (24 atoms, 50 k-points, 8 steps) on 16 vCPUs (AMD EPYC), summing to 2.3 min.", "r²SCAN single point, 7 runs: from 9 s (6 atoms, 1,568 k-points) to 62 s (30 atoms, 70 k-points, cell with vacuum) on 16 vCPUs, summing to 3.2 min.", "Together these used 2.8 vCPU-hours.", "These runs were for 4 cuts of its faces together."]}}